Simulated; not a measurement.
{"formula": "MnPt", "space_group": "P4/mmm", "property": "phonon-limited electrical resistivity", "method": {"name": "Harmonic phonons and their coupling to each spin's electrons by linear response in PBEsol, without spin–orbit coupling, and then the Boltzmann equation with the spins held in the ground state's order, whose result our own script scales to the converged plasma energies", "program": "dft", "known_error": "It leaves out magnons and disorder of the spins, and in our tests it gave 0.24 to 0.79 times the measured resistivities of seven magnets that are ordered at 300 K, and Fe's current a polarisation of 21%, against 77% measured in a film (arXiv:2412.20531)."}, "notes": ["The mesh of phonons stands for a supercell 11 Å wide.", "The resistivity that is given without an axis is the inverse of the conductivity's mean over directions, any mean free path is a mean too, and each plasma energy a root mean square.", "Magnons and disorder of the spins are left out. They add to the resistivity and mix the two spins' currents, the more so the nearer the ordering temperature is, which isn't calculated here. Spin–orbit coupling, which mixes the spins, is left out too, and may matter with Pt.", "A magnet's phonons are interpolated plainly, with no correction from the mesh for the Fermi surface, which can put λ a fifth or more off.", "These numbers are for spins that are held in order, which can itself make directions differ. If the real crystal orders only below 300 K, or not at all, then at 300 K its current isn't polarised, and any disordered moments may scatter more than the phonons do.", "It's in PBEsol since the DFT code's linear response in r²SCAN doesn't take magnets.", "The remaining notes are on the crystal's structure and ground state.", "r²SCAN can give a metal moments that are too large, or that the real one lacks, and can choose the wrong order.", "r²SCAN's large moments on Mn made several metals' volumes over 5% too large in our tests."], "caution": "Some of these results are doubtful; see the notes after them.", "values": {"resistivity_300K_microohm_cm": 11, "resistivity_by_axis_300K_microohm_cm": {"a": 10, "c": 13}, "current_weighted_mean_free_path_300K_nm": 49, "size_of_the_currents_spin_polarisation_percent": 0, "carriers_by_spin": {"each": {"plasma_energy_eV": 1.7, "states_at_fermi_level_per_eV_per_atom": 0.067, "electron_phonon_coupling_lambda": 0.05, "transport_electron_phonon_coupling": 0.058}}}, "measured": ["The measured Néel temperature is 975 K (quoted by Kang et al., arXiv:2112.13954, 2021).", "The measured resistivity is 21 μΩ cm, at 300 K (quoted by Kang et al., arXiv:2112.13954, 2021).", "A measured resistivity includes scattering by defects, and in a magnet by spins.", "Measured: resistivity 21 μΩ cm (polycrystal, 300 K)."], "structure": {"cell": {"a": 2.834, "c": 3.659}, "sites": [["Mn", "1a", 0, 0, 0], ["Pt", "1d", 0.5, 0.5, 0.5]], "relaxed_in": "r²SCAN", "starting_structure": "a measured one from the Crystallography Open Database"}, "ground_state": {"method": "r²SCAN", "program": "dft", "energy_above_hull_meV_per_atom": 0, "magnetic_order": "antiferromagnetic"}, "notes_on_the_results": {"notes": ["The values aren't for the structure given, but for the one to which it relaxes again in PBEsol, where its volume is 5.0% smaller and its cell's proportions change by 4%. The moments within its atoms' spheres are 13% smaller than the ground state's.", "The two spins conduct alike along every direction, so the current isn't polarised.", "Any mean free path isn't scaled to the converged plasma energies, and its convergence wasn't checked. With an eighth of the points on the mesh for the Fermi surface, the resistivity differs by up to 18%. For any spin that carries much of the current, the full mesh's density of states is within 3% of the converged one. The phonons' own mesh wasn't refined. The phonons were calculated directly at none of the wavevectors that would double the magnetic cell, so an instability there could be missed.", "It has few states at the Fermi level, so the values depend strongly on where PBEsol puts the bands' edges."]}, "run_times": {"this_property": ["PBEsol single point (4 atoms, 144 k-points, spin-polarised): 2 s on 4 vCPUs (AMD EPYC).", "PBEsol relaxation (4 atoms, 640 k-points, spin-polarised, 6 steps): 16 s on 4 vCPUs (AMD EPYC).", "PBEsol relaxation (4 atoms, 3,718 k-points, spin-polarised, 4 steps): 14 s on 16 vCPUs (AMD EPYC).", "PBEsol DFPT electron–phonon coupling with its ground state and Boltzmann resistivity (4 atoms, 9×9×9 k-mesh, 3×3×3 q-mesh, 22×22×22 fine k- and q-mesh, spin-polarised): 16 min on 60 vCPUs (AMD EPYC).", "Together these used 16 vCPU-hours."]}}